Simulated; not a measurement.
{"title": "A matched pair for the selective deposition of Ru: Ru(tmm)(CO)₃, with BuSH as the inhibitor, on Ru(0001) and on methylated SiO₂", "precursor": "Ru(tmm)(CO)₃ [tricarbonyl(trimethylenemethane)ruthenium]", "inhibitor": "BuSH [butanethiol]", "co-reactant": "H₂ [hydrogen]", "series": ["Selective deposition: Ru(tmm)(CO)₃ [tricarbonyl(trimethylenemethane)ruthenium], after BuSH [butanethiol], on two surfaces. The first is bare Ru(0001), and the second is each member in turn"], "method": "Plane-wave PAW DFT, on periodic slabs. Learned potentials quenched any glass and proposed the poses and paths, and r²SCAN+rVV10 refined the lowest, so it gives the structures, bond lengths and charges. The other functionals' energies are single points on those structures, with hybrids only where the slab has a gap. A lower pose or path may exist, and only a few sorts of first reaction were searched. On a layer those were up to three sorts at what is left of the surface, and one attack on the inhibitor.", "known_errors": "Such calculations failed our test of whether they predict a measured selectivity. A kinetic rule, which we fixed beforehand, turned their energies into a call of growth on one surface, on the other, or with no selectivity. It was right for 22 of 50 published cases (44%), where always saying “no selectivity” is right for 25. Of the 25 selective cases it got 6 and had 3 backwards, and it called 9 of the other 25 selective. Where all the functionals agreed it was right for 19 of 38. On 24 further cases it got 11, as does that same guess. This tests the slabs, the energies and that rule together, and says nothing of any one energy's accuracy. The simpler comparisons of rates that are given here weren't tested themselves, and neither they nor the methods' agreement should be read as a forecast of whether or where a film grows. Each surface is one small, ideal patch, which is taken to stay as it is. A rate is that of the most reactive site that was found, however scarce, so a face with few such sites can seem as reactive as one with many. Steps, grain boundaries, dirt, later reactions, the precursor's decomposition in the gas and the growth of nuclei are left out, so a ratio of first steps' rates isn't a film's selectivity. This method's transition states missed our check against measurements: r²SCAN+rVV10 put 18 of 19, mostly of small molecules on silicon and metals, lower against the gas than experiments do, and was off by 0.38 eV on average (76% of their mean size, or 3.7 decades in a rate at 250 °C), and rev-vdW-DF2 by 0.30 eV (59%). A second check judged r²SCAN+rVV10's mean errors by pass marks that we fixed beforehand. Its measurements are mostly of small molecules, and its desorptions mostly of weakly bound ones, near 200 K. The 55 free-energy barriers to desorption from metals were 22% off, mostly too high, which passes, but is no better than guessing one value for all (rev-vdW-DF2 was 30% off, mostly too low, and misses). Without Au and Ag r²SCAN+rVV10's error is 32%, which would miss. The 31 on bare oxides and graphite were 18% off, which passes (rev-vdW-DF2 was 29% off, and misses). The 20 prefactors of desorption were 1.5 decades off, mostly too high, which only just passes, but is no better than guessing one value for all. The 16 free-energy barriers to a first reaction on metals were 26% off, mostly too low, which misses (rev-vdW-DF2 was 26% off, mostly too low, and misses). The 14 free-energy barriers to a layer's decomposition on metals were 51% off, mostly too high, which misses, and is no better than guessing one value for all (rev-vdW-DF2 was 50% off, and misses). The worst was four times too high, in a perfect layer that left its fragments no free site, and 3 more layers gave no value. The 10 chances that a precursor reacts at a collision were 4.2 decades off, too high in 8, which misses, and is no better than guessing one value for all (rev-vdW-DF2 was 4.0 decades off, too high in 8, and misses). About half of those references are our estimates from the dose that saturates a face, whereas the calculation is for its best site. The 12 chances that H₂ or CH₄ reacts at a collision with a metal were 1.6 decades off, too high in 12, which passes (rev-vdW-DF2 was 1.0 decades off, too high in 10, and passes). The 43 full layers' densities were 27% off, which misses. On metals the outcome was right for 42 of 43 molecules that react on heating, and 18 of 27 that leave whole, which misses. Another 5 of its slowest cases hadn't ended. No rate was checked for a precursor of Mo, Ru or Hf, on a native oxide, or for any precursor on a layer. The methylated SiO₂ slab may not be in its lowest form. ", "definitions": "Energies are electronic ones, in eV, with no zero-point term. A binding energy, a top and a reaction energy count from the surface and the molecule apart, and are negative where they lie lower. A reaction's top is its highest saddle, or what stands in for one, and its products may lie higher still. Its barrier is that top above the whole molecule's bound state, as it's given. No barrier was searched between that state and the gas or a path's start, so the desorption barrier is taken as the binding's size. A reaction's values are those of the site where its path was followed, and its product may lie lower at another. A table of the fastest reaction's rates takes each method's own fastest at each temperature. But on a layer each reaction's way in from the gas was followed too, and gives the top where it's the harder step. A layer's loss counts from the intact layer, with any co-reactant apart. It's that of one of the better-held molecules, so a weaker one may go sooner, and the last ones later. A method that has no value for it is given r²SCAN+rVV10's in the fates. Those and the uptakes are a freshly dosed layer's, before any co-reactant. A star marks what is bound to the surface, and ·H a molecule or ligand that has taken up a hydrogen.", "rates": {"about": "Rates are by transition-state theory, from each named method's energies on r²SCAN+rVV10's structures, with a value for each temperature. The spread is the range of the methods' logarithms. rev-vdW-DF2 and optB88-vdW are close kin, so their agreement shows little. Gases are ideal, with their translation, rigid rotation, symmetry number and spin. Calculated vibrations are r²SCAN+rVV10's harmonic ones, of the whole molecule and of the surface's light atoms that it engages. A small imaginary one counts as real, and any under 50 cm⁻¹ is raised to that. Estimated vibrations come from a rule of ours, which turns a gas's rigid motions into soft vibrations and is fitted to calculated ones, so their prefactors are only typical ones. On 919 calculated states, most of them outside that fit, it misses the free energy's thermal part by 12% on average (about 13-fold in a rate at 280 °C), and by far more with bulky ligands, so it's shifted to match a like calculated state where there is one. For a bulky precursor that is bonded or reacting on an insulator's layer, that shift instead comes from fits of ours to how tightly its structure is held, made on about 4,000 calculated states. With each face left out in turn, they miss those states' thermal part by 5% on average (about threefold in a rate at 250 °C). They're less sure in the most crowded states, and at a top that is no saddle. On a conductor's layer the same fits are used, and are less sure, since they were made on insulators. They're corrected there by half of their mean miss on the clean face, for that precursor or else for others. Every site is taken to cover 0.2 nm², to match the calculated one, to ignore its neighbours and to trap each molecule that strikes it while it's empty. Desorption follows from that by detailed balance. “At once” marks a constant over kT/h, about 10¹³ s⁻¹, where this theory fails and no spread is given. A reaction's rate is how fast an unreacted site is converted for good, if that were its only reaction. A product can fall back until its by-product leaves, or until a further step uses it up, which is assumed to take a second. Only the time that a site spends unreacted is counted, so a rate can exceed that step's. A layer's group that leaves as a molecule counts as lost only once it's in the gas. An H atom that splits off an arriving molecule on a metal is assumed not to return. The rate includes the wait for a molecule, so it can't exceed the collisions, and methods that all reach that limit may still differ on the barrier. Tunnelling, other conformers and a weakly bound molecule's free gliding are left out, so the spread isn't the whole error. These are single steps on an ideal face, and not rates of growth.", "celsius": [150, 250, 350], "pressures_Pa": {"precursor": 10, "inhibitor": 100, "co-reactant": 100}}, "surfaces": {"Ru(0001)": {"is": "bare Ru(0001)", "work_function_eV": {"r²SCAN+rVV10": 5.15}}, "methylated SiO₂": {"is": "amorphous SiO₂ with 4.1 Si–CH₃ per nm²", "note": "This is one patch of 1.5 nm² of one glass, whose sites differ from each other and from other patches'. It has strained small rings, and hollows about 5 Å deep. Its CH₃ are crowded, so taking one off can also release strain.", "slab's_band_edges_from_the_vacuum_eV": {"r²SCAN+rVV10": {"highest_filled": -7.25, "lowest_empty": -1.11}, "HSE06-D3(BJ)": {"highest_filled": -7.93, "lowest_empty": -0.94}}}}, "precursor_on_the_clean_surfaces": {"Ru(0001)": {"cell": "1.01 nm², 64 atoms before the gas, 3×3 k-points and 540 eV", "doubts": ["Some of these results are doubtful; see the notes after them."], "whole_molecule": {"held_by": "10 bonds between its C and the face's Ru, 3 bonds between its Ru and the face's Ru and 1 bond between its O and the face's Ru", "shortest_distances_Å": {"its C to the face's Ru": 2.0, "its Ru to the face's Ru": 2.66, "its O to the face's Ru": 2.19}, "its_most_stretched_bond": "Ru–C, by 61%", "bader_charge_of_the_bound_molecule_e": -1.39, "binding_energy_eV": {"r²SCAN+rVV10": -4.17, "rev-vdW-DF2": -3.54, "optB88-vdW": -3.2, "spread": "0.97 eV (23%)"}, "vibrations": "calculated", "desorption": {"log10_prefactor_per_second_at_250_C": 18.9, "log10_rate_constant_per_second": {"r²SCAN+rVV10": [-32.3, -22.5, -15.8], "rev-vdW-DF2": [-24.7, -16.3, -10.7], "optB88-vdW": [-20.7, -13.1, -8.0], "spread": [11.6, 9.4, 7.8]}}}, "fastest_reaction_by_r²SCAN+rVV10_at_250_C": {"equation": "Ru(tmm)(CO)₃ → C₇H₅O₃Ru* + H*, by C–H scission", "doubts": ["Its top is the highest structure on the lowest way through all that DFT's search calculated, and may be no true saddle.", "Some of these results are doubtful; see the notes after them."], "sort": "scission of one of its C–H bonds", "lengths_at_its_top_Å": {"C–H, parting": 1.57}, "bader_charge_of_the_gas's_atoms_at_its_end_e": -1.74, "reaction_energy_eV": {"r²SCAN+rVV10": -4.55, "rev-vdW-DF2": -3.88, "optB88-vdW": -3.49, "spread": "1.06 eV (23%)"}, "vibrations": "calculated", "log10_prefactor_per_second_at_250_C": 13.1, "notes_on_the_results": {"doubts": ["An approximate top stands in for its transition state, so its rate is rough."]}}, "other_reactions": [{"equation": "Ru(tmm)(CO)₃ → Ru(tmm)(CO)₂* + CO*", "doubts": ["Some of these results are doubtful; see the notes after them."], "r²SCAN+rVV10": {"reaction_energy_eV": -4.26}, "notes_on_the_results": {"doubts": ["At 250 °C its product mostly falls back.", "Its top has no imaginary vibration among the atoms that were moved, so it's very flat, or needs more of the face to move.", "Its reaction energy is that of a lower form of the product, to which no way was calculated."]}}], "notes_on_the_results": {"doubts": ["The bound molecule has a bond far longer than in the gas (Ru–C, by 61%), so it's only loosely called whole. Its binding, and the barriers that count from it, are those of a molecule that has already opened or partly come apart."]}}, "methylated SiO₂": {"cell": "1.45 nm², 113 atoms before the gas, 1×1 k-points and 540 eV", "whole_molecule": {"held_by": "no bond or hydrogen bond, going by distances", "shortest_distances_Å": {"its H to the face's Si": 3.1}, "bader_charge_of_the_bound_molecule_e": -0.01, "binding_energy_eV": {"r²SCAN+rVV10": -0.54, "rev-vdW-DF2": -0.48, "optB88-vdW": -0.71, "HSE06-D3(BJ)": -0.63, "ωB97M-V": -0.58, "spread": "0.23 eV (43%)"}, "vibrations": "calculated", "desorption": {"log10_prefactor_per_second_at_250_C": 16.8, "log10_rate_constant_per_second": {"r²SCAN+rVV10": [11.7, 12.7, "at once"], "rev-vdW-DF2": [12.4, "at once", "at once"], "optB88-vdW": [9.6, 11.0, 11.9], "HSE06-D3(BJ)": [10.6, 11.8, 12.6], "ωB97M-V": [11.2, 12.3, 13.0], "spread": [2.8, null, null]}}}, "fastest_reaction_by_r²SCAN+rVV10_at_250_C": {"equation": "Ru(tmm)(CO)₃ → Ru(tmm)(CO)₂* + CO", "doubts": ["Some of these results are doubtful; see the notes after them."], "sort": "loss of its CO to the gas", "lengths_at_its_top_Å": {"Ru–C, parting": 5.94, "Ru–O, forming": 3.13}, "reaction_energy_with_the_by_product_in_the_gas_eV": {"r²SCAN+rVV10": 1.16, "rev-vdW-DF2": 1.21, "optB88-vdW": 0.97, "HSE06-D3(BJ)": 1.06, "ωB97M-V": 0.83, "spread": "0.38 eV (33%)"}, "desorption_barrier_of_the_by_product_eV": {"r²SCAN+rVV10": 0.21, "rev-vdW-DF2": 0.21, "optB88-vdW": 0.31, "HSE06-D3(BJ)": 0.26, "ωB97M-V": 0.23, "spread": "0.10 eV (48%)"}, "vibrations": "calculated", "log10_prefactor_per_second_at_250_C": 14.8, "notes_on_the_results": {"doubts": ["Its saddle is very loose, or another motion's."]}}, "other_reactions": [{"equation": "Ru(tmm)(CO)₃ → RuC₇H₆O₃(CH₃)*, with what it took from the face in brackets", "doubts": ["Some of these results are doubtful; see the notes after them."], "r²SCAN+rVV10": {"reaction_energy_eV": 0.06}, "notes_on_the_results": {"doubts": ["Its saddle is very loose, or another motion's."]}}]}}, "inhibitor_on_the_clean_surfaces": {"Ru(0001)": {"cell": "1.01 nm², 64 atoms before the gas, 3×3 k-points and 510 eV", "whole_molecule": {"held_by": "2 bonds between its S and the face's Ru", "shortest_distances_Å": {"its S to the face's Ru": 2.3}, "bader_charge_of_the_bound_molecule_e": -0.01, "binding_energy_eV": {"r²SCAN+rVV10": -2.08, "rev-vdW-DF2": -1.77, "optB88-vdW": -1.71, "spread": "0.37 eV (18%)"}, "vibrations": "calculated", "desorption": {"log10_prefactor_per_second_at_250_C": 18.3, "log10_rate_constant_per_second": {"r²SCAN+rVV10": [-5.8, -1.2, 1.9], "rev-vdW-DF2": [-2.1, 1.8, 4.5], "optB88-vdW": [-1.4, 2.4, 4.9], "spread": [4.4, 3.6, 3.0]}}}, "fastest_reaction_by_r²SCAN+rVV10_at_250_C": {"equation": "BuSH → SBu* + H*, by S–H scission", "sort": "scission of its S–H bond", "lengths_at_its_top_Å": {"S–H, parting": 1.4}, "bader_charge_of_the_gas's_atoms_at_its_end_e": -0.54, "reaction_energy_eV": {"r²SCAN+rVV10": -3.55, "rev-vdW-DF2": -3.14, "optB88-vdW": -3.02, "spread": "0.53 eV (15%)"}, "vibrations": "calculated", "log10_prefactor_per_second_at_250_C": 12.3}, "other_reactions": [{"equation": "BuSH → C₄H₉S* + H*, by C–H scission", "doubts": ["Some of these results are doubtful; see the notes after them."], "r²SCAN+rVV10": {"reaction_energy_eV": -2.51}, "notes_on_the_results": {"doubts": ["Its reaction energy is that of a lower form of the product, to which no way was calculated."]}}]}, "methylated SiO₂": {"cell": "1.45 nm², 113 atoms before the gas, 1×1 k-points and 540 eV", "whole_molecule": {"held_by": "no bond or hydrogen bond, going by distances", "shortest_distances_Å": {"its H to the face's H": 2.11}, "bader_charge_of_the_bound_molecule_e": 0.03, "binding_energy_eV": {"r²SCAN+rVV10": -0.58, "rev-vdW-DF2": -0.56, "optB88-vdW": -0.81, "HSE06-D3(BJ)": -0.71, "ωB97M-V": -0.66, "spread": "0.25 eV (43%)"}, "vibrations": "calculated", "desorption": {"log10_prefactor_per_second_at_250_C": 16.8, "log10_rate_constant_per_second": {"r²SCAN+rVV10": [11.3, 12.3, 13.0], "rev-vdW-DF2": [11.4, 12.5, "at once"], "optB88-vdW": [8.6, 10.1, 11.2], "HSE06-D3(BJ)": [9.6, 11.0, 11.9], "ωB97M-V": [10.3, 11.6, 12.4], "spread": [2.8, 2.4, null]}}}, "fastest_reaction_by_r²SCAN+rVV10_at_250_C": {"equation": "BuSH → SBu* + H*, by S–H scission, opening one of the face's Si–O bonds", "doubts": ["Some of these results are doubtful; see the notes after them."], "sort": "scission of its S–H bond", "lengths_at_its_top_Å": {"S–H, parting": 1.6, "O–Si, parting": 1.84, "H–O, forming": 1.23, "S–Si, forming": 2.35}, "bader_charge_of_the_gas's_atoms_at_its_end_e": -0.02, "reaction_energy_eV": {"r²SCAN+rVV10": -0.23, "rev-vdW-DF2": -0.04, "optB88-vdW": -0.27, "HSE06-D3(BJ)": -0.38, "ωB97M-V": -0.26, "spread": "0.34 eV (148%)"}, "vibrations": "calculated", "log10_prefactor_per_second_at_250_C": 11.6, "notes_on_the_results": {"doubts": ["By r²SCAN+rVV10 at 250 °C its product mostly falls back, so its rate rests on the assumed further step, and would be higher if that is quicker."]}}}}, "inhibitor_layers": {"Ru(0001)": {"form": "a layer of C₄H₉S from BuSH, held by S–Ru bonds (BuSH → C₄H₉S* + ½ H₂)", "molecules_in_the_cell": 9, "molecules_per_nm2": 5.7, "height_Å": 7.7, "bonds_to_the_face": {"S–Ru": {"for_each_molecule": 2.8, "mean_Å": 2.37}}, "share_of_the_face_hidden_from_above": 0.99, "widest_opening_from_above_Å": 0.2, "widest_opening_with_one_missing_Å": 2.3, "energy_of_adding_the_first_eV": {"r²SCAN+rVV10": -2.93, "rev-vdW-DF2": -2.64, "optB88-vdW": -2.6, "spread": "0.33 eV (11%)"}, "loss_by_heat": {"equation": "C₄H₉S* → C₄H₉* + S*", "doubts": ["Some of these results are doubtful; see the notes after them."], "reaction_energy_eV": {"r²SCAN+rVV10": 0.16, "rev-vdW-DF2": 0.11, "optB88-vdW": 0.09, "spread": "0.07 eV (44%)"}, "vibrations": "calculated and estimated", "log10_rate_of_crossing_its_top_per_molecule_per_second": {"r²SCAN+rVV10": [4.7, 6.3, 7.4], "rev-vdW-DF2": [5.4, 6.8, 7.8], "optB88-vdW": [5.0, 6.5, 7.6], "spread": [0.7, 0.5, 0.4]}, "notes_on_the_results": {"doubts": ["By r²SCAN+rVV10 at 250 °C its product mostly falls back, so its rate of crossing is an upper limit on its decomposing by this path.", "In C₄H₉S* → C₄H₉* + S* nothing was followed to the gas. Its products were reached by no joined path, and may still lie far above their lowest places. So the molecule may decompose nearly as fast as it crosses that top.", "Its reaction energy is that of a lower form of the product, to which no way was calculated.", "The layer is crowded, in that its weakest molecule gains 1.0 eV less than a lone one in r²SCAN+rVV10. Any one molecule's loss can relieve that, so a fast loss may only thin the layer.", "Some states of C₄H₉S* → C₄H₈ + SH* were found at another of the layer's molecules than its first path, so the atoms that are listed for those may be a bystander's."]}}, "loss_by_H₂": {"equation": "C₄H₉S* + H₂ → BuSH + H*", "doubts": ["Some of these results are doubtful; see the notes after them."], "note": "In r²SCAN+rVV10 its top is crossed far faster than this, and the rate is set by the escape of what leaves.", "reaction_energy_with_the_by_product_adsorbed_eV": {"r²SCAN+rVV10": 0.46, "rev-vdW-DF2": 0.58, "optB88-vdW": 0.65, "spread": "0.19 eV (41%)"}, "reaction_energy_with_the_by_product_in_the_gas_eV": {"r²SCAN+rVV10": 1.57, "rev-vdW-DF2": 1.49, "optB88-vdW": 1.74, "spread": "0.25 eV (16%)"}, "vibrations": "calculated", "log10_rate_per_molecule_per_second": {"r²SCAN+rVV10": [-9.5, -5.2, -2.9], "rev-vdW-DF2": [-7.8, -4.5, -2.4], "optB88-vdW": [-10.8, -6.9, -4.3], "spread": [3.0, 2.4, 1.9]}, "notes_on_the_results": {"doubts": ["Another proposed path, which might be lower, came to nothing in DFT.", "A stretch of its way has no located saddle, and a higher one may lie there.", "Its saddle is very loose, or another motion's.", "This is of H₂'s binding. No bound state of the whole molecule was found.", "The layer is crowded, in that its weakest molecule gains 1.0 eV less than a lone one in r²SCAN+rVV10. Any one molecule's loss can relieve that, so a fast loss may only thin the layer."]}}}, "methylated SiO₂": {"no_layer": "No layer was built, since by r²SCAN+rVV10 the whole molecule leaves within a second even at 100 °C, and no reaction that was found would leave a lasting product within an hour at 1 kPa and up to 400 °C."}}, "precursor_on_a_full_layer": {"Ru(0001)": {"note": "These take the layer as given, though r²SCAN+rVV10 doesn't show it to stay at 150 or 250 or 350 °C.", "whole_molecule": {"held_by": "no bond or hydrogen bond, going by distances", "shortest_distances_Å": {"its C to an inhibitor's H": 2.79}, "height_of_its_Ru_above_the_undisturbed_layer's_highest_heavy_atom_Å": 3.1, "bader_charge_of_the_bound_molecule_e": -0.01, "binding_energy_eV": {"r²SCAN+rVV10": -0.4, "rev-vdW-DF2": -0.31, "optB88-vdW": -0.5, "spread": "0.19 eV (48%)"}, "vibrations": "estimated", "desorption": {"log10_rate_constant_per_second": {"r²SCAN+rVV10": ["at once", "at once", "at once"], "rev-vdW-DF2": ["at once", "at once", "at once"], "optB88-vdW": [12.9, "at once", "at once"]}}}}}, "precursor_on_a_layer_with_one_molecule_missing": {"Ru(0001)": {"note": "These take the layer as given, though r²SCAN+rVV10 doesn't show it to stay at 150 or 250 or 350 °C.", "not_searched": ["The products of scission of its Ru–CO bond didn't keep their bonds as DFT relaxed them."], "whole_molecule": {"held_by": "no bond or hydrogen bond, going by distances", "shortest_distances_Å": {"its H to an inhibitor's H": 2.17}, "height_of_its_Ru_above_the_undisturbed_layer's_highest_heavy_atom_Å": 2.1, "bader_charge_of_the_bound_molecule_e": -0.01, "binding_energy_eV": {"r²SCAN+rVV10": -0.52, "rev-vdW-DF2": -0.46, "optB88-vdW": -0.69, "spread": "0.23 eV (44%)"}, "vibrations": "estimated", "desorption": {"log10_rate_constant_per_second": {"r²SCAN+rVV10": [12.7, "at once", "at once"], "rev-vdW-DF2": ["at once", "at once", "at once"], "optB88-vdW": [10.6, 12.0, 12.8]}}}, "fastest_reaction_by_r²SCAN+rVV10_at_250_C": {"equation": "Ru(tmm)(CO)₃ → C₇H₅O₃Ru* + H*, by C–H scission", "doubts": ["Some of these results are doubtful; see the notes after them."], "sort": "scission of one of its C–H bonds", "lengths_at_its_top_Å": {"C–H, parting": 1.51}, "reaction_energy_eV": {"r²SCAN+rVV10": -0.26, "rev-vdW-DF2": 0.15, "optB88-vdW": -0.02, "spread": "0.41 eV (158%)"}, "vibrations": "estimated", "log10_prefactor_per_second_at_250_C": 11.2, "notes_on_the_results": {"doubts": ["By r²SCAN+rVV10 at 250 °C its H could return within a second, so its rate holds only if that H is carried off.", "Its saddle wasn't followed down to the reactants and the products."]}}, "other_reactions": [{"doubts": ["Some of these results are doubtful; see the notes after them."], "r²SCAN+rVV10": {"reaction_energy_with_the_by_product_in_the_gas_eV": 0.19}, "notes_on_the_results": {"doubts": ["Its top is a constrained structure, and no saddle.", "Its top is a structure with its bonds held at the far end of the learned potential's path, which was still rising there.", "The path was still rising at its top, so the true one may be higher, unless that rise was only the springs' strain.", "In the learned potential its products didn't keep the equation's bonds while they lay together on the surface, so only their energy apart is given.", "Other bonds changed too, or an inhibitor was pushed up, and the energies include that."]}}]}}, "comparison": {"about": "These are calculated steps on ideal slabs, and no forecast of whether or where a film grows, even where the methods agree. A rule that we built on such steps called 22 of 50 published cases of selective deposition rightly (44%), where always saying “no selectivity” gets 25. What follows comes from the same states as the rates above. The precursor's uptake is how often an empty site gains it for at least a second. Where the bound molecule stays that long, every collision is assumed to count, less any that a calculated saddle before that state turns back. Otherwise it's the collisions times the chance of its likeliest reaction that leaves its central atom there. It has a range where a product can fall back or carry that atom off, or where the whole molecule, if it ignored its neighbours, would fill most sites but leaves within a second, as the further step that uses that state up takes a second or no time. Where r²SCAN+rVV10 has a by-product leave within that second, its calculated exit is the further step, and gives no range. By our own criterion the inhibitor stays where a lone molecule takes the layer's form within 100 s at 100 Pa, and then can't return to the gas within a second. A form that loses an H to a metal, or an acidic one to a bare metallic nitride's N or a metal's adsorbed O (whose hop to the metal is assumed), stays instead unless it's over 0.2 eV uphill in free energy, with that H adsorbed or gone as H₂ at 0.1 Pa, and always where we lack the H's energy. The layer is then taken to be complete, unless heat removes one of its molecules, or takes one over the top of a scission on a metal (other than a β hydrogen's), within a second, which may only thin it, and the precursor then has no rate. Nor has it where a form that wouldn't last crosses such a top, or loses one of two fragments other than H, sooner than it returns to the gas. Otherwise, where no form stays the surface is taken to be clean, though a few molecules may still break there, and where only another form does, whose layer wasn't calculated, the precursor has no rate. A layer is full by our own cut-off on what a further molecule gains, and a missing molecule's site is as it was before the inhibitor came. Further bonds, cross-links and reactions of a molecule's leftover ligands are left out, and only a few sorts of loss were searched. A form that has given off a by-product is assumed not to return, though on a hydroxylated oxide it might, by taking a neighbouring OH's proton.", "the_inhibitor's_fate": {"Ru(0001)": {"r²SCAN+rVV10": ["thins or decomposes", "thins or decomposes", "thins or decomposes"], "rev-vdW-DF2": ["thins or decomposes", "thins or decomposes", "thins or decomposes"], "optB88-vdW": ["thins or decomposes", "thins or decomposes", "thins or decomposes"]}, "methylated SiO₂": {"r²SCAN+rVV10": ["doesn't stay", "doesn't stay", "doesn't stay"], "rev-vdW-DF2": ["doesn't stay", "doesn't stay", "doesn't stay"], "optB88-vdW": ["doesn't stay", "doesn't stay", "doesn't stay"], "HSE06-D3(BJ)": ["doesn't stay", "doesn't stay", "doesn't stay"], "ωB97M-V": ["doesn't stay", "doesn't stay", "doesn't stay"]}}, "log10_of_the_precursor's_uptake_on_Ru(0001)_over_that_on_methylated SiO₂": {"without the inhibitor": {"r²SCAN+rVV10": [19.5, 16.2, 13.9], "rev-vdW-DF2": [19.4, 16.1, 13.8], "optB88-vdW": [15.5, 12.9, 11.2], "spread": [4.0, 3.3, 2.7]}}, "at_250_C": {"the inhibitor": "By r²SCAN+rVV10, on Ru(0001) the inhibitor thins or decomposes, and on methylated SiO₂ it doesn't stay. On Ru(0001) heat breaks up a better-held molecule of the layer in very roughly 10^-6 s (C₄H₉S* → C₄H₉* + S*, +0.2 eV), though its fragments may rejoin. What that leaves can differ from the calculated gap.", "without the inhibitor": "By r²SCAN+rVV10, on Ru(0001) the precursor binds by 4.2 eV and stays, and is assumed to be taken up at every collision, which is an upper limit, as any barrier on its way in is left out. On Ru(0001) its bound state already has a bond far longer than in the gas, and so is partly reacted. On methylated SiO₂ the precursor is taken up by reacting (Ru(tmm)(CO)₃ → Ru(tmm)(CO)₂* + CO), at under 10^-10 s⁻¹. On methylated SiO₂ that reaction may have an easier way than the one that is given, so the rate may be too low. Its calculated uptake is at least tenfold faster on Ru(0001) by all 3 methods."}}}